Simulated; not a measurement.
{"series": "Core levels of the products of the adsorption of compounds of Ga on bare α-Al₂O₃(0001)", "what_changes": "the ligands", "about": "These values are gathered from the members' own records, and the series may have further members that aren't given here. A pair of members is compared in the methods that have both. The methods disagree on it if two put it in opposite orders, each by more than any stated margin, and it's otherwise too close to tell if one is within that margin. Signs are counted likewise. A percentage is null where the mean size is within the margin. Agreement between methods doesn't show that they're right.", "quantities": [{"quantity": "Ga 2p3/2 binding energy from the clean face's vacuum level, in eV", "methods_and_checks": ["Plane-wave PAW DFT in VASP 6.6.1, as the difference of total energies with and without a core hole, corrected on a surface for the hole's periodic images. Each functional takes the same structure, which r²SCAN+rVV10 in our DFT code relaxed, mostly from a learned potential's proposal. Each element's binding energies are tied to one measured line, so the functionals' agreement on their size shows little, and it's their changes between members that test them. The runs have a frozen core, and on our test molecules r²SCAN's 2p shifts of Al, Si, P and S were on average 6 to 7% larger than all-electron PySCF's, by up to 0.6 eV, and some metals' were off by as large a share or more. A small shift whose initial- and final-state parts nearly cancel can be off by a larger one. A member with unlike atoms of an element gives the sort that its note names. Unless the quantity names an element, that atom can be of another element from one member to the next, as the one that binds comes first. Outside metals each face has its own zero, its vacuum level, so a change of binding energy between faces includes that of their potentials, and spectra wouldn't show it as it stands. Members can differ in their site and coverage, and their own records have the known errors."], "members": [{"member": "GaMe3", "note": "2p3/2 of Ga in CH3Ga, bonded to C, and to 3 O of the surface; its sort is unchecked against measurements", "r²SCAN": 1122.92, "HSE06": 1122.97, "PBEsol": 1122.76}, {"member": "GaEt3", "note": "2p3/2 of Ga in C4H10Ga, bonded to 2 C, and to 2 O of the surface; its sort is unchecked against measurements", "r²SCAN": 1123.06, "HSE06": 1123.13, "PBEsol": 1122.86}], "agreement": {"margin": 0.1, "all methods": {"on_each_member's_sign": {"agree": 2, "disagree": 0}, "on_each_pair's_order": {"agree": 0, "disagree": 0, "too_close_to_tell": 1}}, "HSE06 against r²SCAN": {"on_each_member's_sign": {"agree": 2, "disagree": 0}, "on_each_pair's_order": {"agree": 1, "disagree": 0}, "mean_difference": 0.06, "mean_absolute_difference_as_percent_of_the_mean_size": 0.0, "mean_absolute_difference_in_changes_between_members_as_percent_of_their_mean_size": 14.3}, "PBEsol against r²SCAN": {"on_each_member's_sign": {"agree": 2, "disagree": 0}, "on_each_pair's_order": {"agree": 0, "disagree": 0, "too_close_to_tell": 1}, "mean_difference": -0.18, "mean_absolute_difference_as_percent_of_the_mean_size": 0.0, "mean_absolute_difference_in_changes_between_members_as_percent_of_their_mean_size": 28.6}}}, {"quantity": "shift of the named atom's line from the free molecule's, in eV", "methods_and_checks": ["Plane-wave PAW DFT in VASP 6.6.1, as the difference of total energies with and without a core hole, corrected on a surface for the hole's periodic images. Each functional takes the same structure, which r²SCAN+rVV10 in our DFT code relaxed, mostly from a learned potential's proposal. Each element's binding energies are tied to one measured line, so the functionals' agreement on their size shows little, and it's their changes between members that test them. The runs have a frozen core, and on our test molecules r²SCAN's 2p shifts of Al, Si, P and S were on average 6 to 7% larger than all-electron PySCF's, by up to 0.6 eV, and some metals' were off by as large a share or more. A small shift whose initial- and final-state parts nearly cancel can be off by a larger one. A member with unlike atoms of an element gives the sort that its note names. Unless the quantity names an element, that atom can be of another element from one member to the next, as the one that binds comes first. Outside metals each face has its own zero, its vacuum level, so a change of binding energy between faces includes that of their potentials, and spectra wouldn't show it as it stands. Members can differ in their site and coverage, and their own records have the known errors."], "members": [{"member": "GaMe3", "note": "2p3/2 of Ga in CH3Ga, bonded to C, and to 3 O of the surface; counted from free GaMe3's Ga bonded to 3 C; its sort is unchecked against measurements", "r²SCAN": -0.24, "HSE06": -0.18, "PBEsol": -0.31}, {"member": "GaEt3", "note": "2p3/2 of Ga in C4H10Ga, bonded to 2 C, and to 2 O of the surface; counted from free GaEt3's Ga bonded to 3 C; its sort is unchecked against measurements", "r²SCAN": 0.3, "HSE06": 0.37, "PBEsol": 0.2}], "agreement": {"margin": 0.1, "all methods": {"on_each_member's_sign": {"agree": 2, "disagree": 0}, "on_each_pair's_order": {"agree": 1, "disagree": 0}}, "HSE06 against r²SCAN": {"on_each_member's_sign": {"agree": 2, "disagree": 0}, "on_each_pair's_order": {"agree": 1, "disagree": 0}, "mean_difference": 0.065, "mean_absolute_difference_as_percent_of_the_mean_size": 24.1, "mean_absolute_difference_in_changes_between_members_as_percent_of_their_mean_size": 1.9}, "PBEsol against r²SCAN": {"on_each_member's_sign": {"agree": 2, "disagree": 0}, "on_each_pair's_order": {"agree": 1, "disagree": 0}, "mean_difference": -0.085, "mean_absolute_difference_as_percent_of_the_mean_size": 31.5, "mean_absolute_difference_in_changes_between_members_as_percent_of_their_mean_size": 5.6}}}, {"quantity": "C 1s binding energy from the clean face's vacuum level, in eV", "methods_and_checks": ["Plane-wave PAW DFT in VASP 6.6.1, as the difference of total energies with and without a core hole, corrected on a surface for the hole's periodic images. Each functional takes the same structure, which r²SCAN+rVV10 in our DFT code relaxed, mostly from a learned potential's proposal. Each element's binding energies are tied to one measured line, so the functionals' agreement on their size shows little, and it's their changes between members that test them. The runs have a frozen core, and on our test molecules r²SCAN's 2p shifts of Al, Si, P and S were on average 6 to 7% larger than all-electron PySCF's, by up to 0.6 eV, and some metals' were off by as large a share or more. A small shift whose initial- and final-state parts nearly cancel can be off by a larger one. A member with unlike atoms of an element gives the sort that its note names. Unless the quantity names an element, that atom can be of another element from one member to the next, as the one that binds comes first. Outside metals each face has its own zero, its vacuum level, so a change of binding energy between faces includes that of their potentials, and spectra wouldn't show it as it stands. Members can differ in their site and coverage, and their own records have the known errors."], "members": [{"member": "GaMe3", "note": "1s of C in CH3, bonded to 3 H, and to Al of the surface; its sort is unchecked against measurements", "r²SCAN": 287.83, "HSE06": 287.85, "PBEsol": 287.97}, {"member": "GaEt3", "note": "1s of C in C4H10Ga, bonded to 2 H, C and Ga, and to Al of the surface; its sort is unchecked against measurements", "r²SCAN": 289.53, "HSE06": 289.58, "PBEsol": 289.65}], "agreement": {"margin": 0.1, "all methods": {"on_each_member's_sign": {"agree": 2, "disagree": 0}, "on_each_pair's_order": {"agree": 1, "disagree": 0}}, "HSE06 against r²SCAN": {"on_each_member's_sign": {"agree": 2, "disagree": 0}, "on_each_pair's_order": {"agree": 1, "disagree": 0}, "mean_difference": 0.035, "mean_absolute_difference_as_percent_of_the_mean_size": 0.0, "mean_absolute_difference_in_changes_between_members_as_percent_of_their_mean_size": 1.8}, "PBEsol against r²SCAN": {"on_each_member's_sign": {"agree": 2, "disagree": 0}, "on_each_pair's_order": {"agree": 1, "disagree": 0}, "mean_difference": 0.13, "mean_absolute_difference_as_percent_of_the_mean_size": 0.0, "mean_absolute_difference_in_changes_between_members_as_percent_of_their_mean_size": 1.2}}}, {"quantity": "shift from the substrate's own line, of a surface atom that the species has changed, in eV", "methods_and_checks": ["Plane-wave PAW DFT in VASP 6.6.1, as the difference of total energies with and without a core hole, corrected on a surface for the hole's periodic images. Each functional takes the same structure, which r²SCAN+rVV10 in our DFT code relaxed, mostly from a learned potential's proposal. Each element's binding energies are tied to one measured line, so the functionals' agreement on their size shows little, and it's their changes between members that test them. The runs have a frozen core, and on our test molecules r²SCAN's 2p shifts of Al, Si, P and S were on average 6 to 7% larger than all-electron PySCF's, by up to 0.6 eV, and some metals' were off by as large a share or more. A small shift whose initial- and final-state parts nearly cancel can be off by a larger one. A member with unlike atoms of an element gives the sort that its note names. Unless the quantity names an element, that atom can be of another element from one member to the next, as the one that binds comes first. Outside metals each face has its own zero, its vacuum level, so a change of binding energy between faces includes that of their potentials, and spectra wouldn't show it as it stands. Members can differ in their site and coverage, and their own records have the known errors."], "members": [{"member": "GaMe3", "note": "1s of surface O bonded to 3 Al, and to Ga of the species; its sort is unchecked against measurements", "r²SCAN": 0.63, "HSE06": 0.66, "PBEsol": 0.61}, {"member": "GaEt3", "note": "1s of surface O bonded to 3 Al, and to Ga of the species; its sort is unchecked against measurements", "r²SCAN": 0.73, "HSE06": 0.76, "PBEsol": 0.7}], "agreement": {"margin": 0.1, "all methods": {"on_each_member's_sign": {"agree": 2, "disagree": 0}, "on_each_pair's_order": {"agree": 0, "disagree": 0, "too_close_to_tell": 1}}, "HSE06 against r²SCAN": {"on_each_member's_sign": {"agree": 2, "disagree": 0}, "on_each_pair's_order": {"agree": 0, "disagree": 0, "too_close_to_tell": 1}, "mean_difference": 0.03, "mean_absolute_difference_as_percent_of_the_mean_size": 4.4, "mean_absolute_difference_in_changes_between_members_as_percent_of_their_mean_size": null}, "PBEsol against r²SCAN": {"on_each_member's_sign": {"agree": 2, "disagree": 0}, "on_each_pair's_order": {"agree": 0, "disagree": 0, "too_close_to_tell": 1}, "mean_difference": -0.025, "mean_absolute_difference_as_percent_of_the_mean_size": 3.7, "mean_absolute_difference_in_changes_between_members_as_percent_of_their_mean_size": null}}}]}